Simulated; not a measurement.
{"formula": "AuRu(PO4)2", "space_group": "P-1", "property": "relaxed structure and formation energy", "method": {"name": "r²SCAN", "program": "dft", "known_error": "On oxides and halides in our tests, it missed measured formation enthalpies by 0.07 eV per atom and volumes by 1% on average. Its competing phases and elements may have used any of our builds. Put on one zero, their energies agreed within 0.13 meV per atom in nine of ten, but about one magnetic run in fifty ended in another state."}, "notes": ["A learned potential took the relaxation's first steps, and DFT finished it. No distortion of lower symmetry was looked for, except any that an order of spins or orbitals brings, so the crystal may be unstable against one.", "The values with spin–orbit coupling rest on a further run, with no atom moved and the spins started along c. All the others leave it out.", "The hull is built from a list of measured and predicted phases of these elements, in the same method. Most of those were relaxed by a learned potential and then loosely by DFT, which in a few left the potential's cell as it was.", "In our tests the cohesive energies of 22 transition metals missed by 0.4 eV per atom on average, and a compound carries its elements' errors in proportion.", "A label such as O1 counts that element's sites, in the structure's order.", "The formation energy is relative to fcc Au, hcp Ru, black P (measured enthalpies usually start from red P or else from white P, which lies higher) and O₂ molecules.", "Our list of phases has no other structure of this formula, so none was compared.", "Its gap is called direct or indirect in the zone of the magnetic cell, which is twice as large as the crystal's primitive cell and folds its bands.", "The magnetic orders were compared without spin–orbit coupling, which is strong on Ru, and can change which is lowest.", "r²SCAN can choose the wrong magnetic order, or give one to a crystal that really has none."], "caution": "Some of these results are doubtful; see the notes after them.", "structure": {"cell": {"a": 4.694, "b": 4.998, "c": 7.328, "alpha": 81.32, "beta": 87, "gamma": 64.5}, "sites": [["Au", "1a", 0, 0, 0], ["Ru", "1b", 0, 0, 0.5], ["P", "2i", 0.3524, 0.3135, 0.712], ["O", "2i", 0.2253, 0.2243, 0.5542], ["O", "2i", 0.2278, 0.2586, 0.9016], ["O", "2i", 0.2771, 0.8756, 0.2825], ["O", "2i", 0.2886, 0.6448, 0.6674]], "relaxed_in": "r²SCAN", "before_relaxation": {"source": "a calculated one from the Alexandria database", "space_group": "C2/m", "cell": {"a": 8.409, "b": 5.253, "c": 8.032, "beta": 99.99}, "sites": [["Au", "2a", 0, 0, 0], ["Ru", "2c", 0, 0, 0.5], ["P", "4i", 0.3212, 0, 0.3006], ["O", "4i", 0.216, 0, 0.4408], ["O", "4i", 0.2324, 0, 0.1189], ["O", "8j", 0.066, 0.2611, 0.6758]]}}, "values": {"formation_energy_eV_per_atom": -1.593, "energy_above_hull_meV_per_atom": 60, "cohesive_energy_eV_per_atom": 4.86, "band_gap_eV": 0.43, "gap_is_direct": false, "least_direct_gap_eV": 0.54, "density_g_per_cm3": 5.28, "volume_Å3_per_atom": 12.78, "magnetic_order": "antiferromagnetic", "kind_of_order_is_decided_in_this_method": true, "net_moment_μB_per_formula_unit": 0.0, "formation_energy_with_spin_orbit_eV_per_atom": -1.594, "band_gap_with_spin_orbit_eV": 0.39, "dimensions_of_bonding": 3, "is_polar": false, "nearest_neighbours_Å": {"P–O": 1.51, "Ru–O": 1.93, "Au–O": 2.04}, "neighbours": {"Au": "4 O (2 at 2.04 and 2 at 2.36 Å, the nearest two 180° apart) [AuO₄, flat, with angles of 89, 91 and 180°]", "Ru": "6 O (2 at 1.93, 2 at 1.98 and 2 at 2.00 Å) [RuO₆ octahedron]", "P": "4 O at 1.51 to 1.58 Å", "O1 and O4": "1 P at 1.53 to 1.54 Å and 1 Ru at 1.93 to 1.98 Å (P–O–Ru 136 to 143°)", "O2": "1 P at 1.51 Å and 1 Au at 2.04 Å (P–O–Au 131°)", "O3": "1 P at 1.58 Å, 1 Ru at 2.00 Å (P–O–Ru 126°) and 1 Au at 2.36 Å"}, "shortest_distances_of_other_pairs_Å": {"Au–Ru": 3.66}, "lowest_mixture_of_other_formulas": [{"formula": "RuP2O7", "space_group": "P-1", "share_of_atoms": 0.556, "formation_energy_eV_per_atom": -1.935, "structure_is_from": "OQMD"}, {"formula": "AuPO4", "space_group": "C2/c", "share_of_atoms": 0.333, "formation_energy_eV_per_atom": -1.435, "structure_is_from": "the Materials Project"}, {"formula": "RuO2", "space_group": "P4_2/mnm", "share_of_atoms": 0.083, "formation_energy_eV_per_atom": -1.193, "structure_is_from": "the Materials Project"}, {"formula": "Au", "share_of_atoms": 0.028}], "energy_above_that_mixture_meV_per_atom": 60}, "notes_on_the_results": {"notes": ["The crystal's relaxation began in space group C2/m with 12 atoms in the primitive cell, and didn't keep that symmetry.", "Through its 4 O, Au shares corners with 2 Ru and 4 P. Through its 6 O, Ru shares corners with 2 Au and 6 P. Through its 4 O, P shares corners with 2 Au and 3 Ru.", "Against the structure on which the magnetic orders were first compared, the lowest one's relaxation strains the crystal by up to 7.1% and shifts atoms by up to 0.40 Å.", "Without a U, the gap in r²SCAN of a compound with moments on an open d shell can be several times too narrow."]}, "run_times": {"relaxation_and_ground_state": ["The learned potential PET-MAD, first guess at the structure, which DFT may not use (12 atoms): 14 s on 4 vCPUs (AMD EPYC).", "r²SCAN single point, 2 runs (12 atoms): 12 s (192 k-points, light settings) and 15 s (63 k-points, spin-polarised) on 4 vCPUs (AMD EPYC).", "r²SCAN single point, 21 runs (spin-polarised): from 8 s (12 atoms, 192 k-points, light settings) to 46 s (24 atoms, 96 k-points, light settings) on 16 vCPUs, summing to 5.8 min.", "r²SCAN relaxation, 5 runs (spin-polarised): from 13 s (12 atoms, 120 k-points, 6 steps) to 1.9 min (24 atoms, 294 k-points, 10 steps) on 16 vCPUs (AMD EPYC), summing to 3.8 min.", "r²SCAN single point (12 atoms, 64 k-points, spin-polarised): 17 s on 4 vCPUs (AMD EPYC).", "r²SCAN relaxation, 2 runs (12 atoms, spin-polarised): 15 s (240 k-points, 2 steps) and 21 s (128 k-points, 11 steps) on 16 vCPUs (AMD EPYC).", "r²SCAN single point with band energies, 3 runs (24 atoms, spin-polarised): from 13 s (40 k-points, bands at 13 k-points) to 1.7 min (294 k-points, bands at 261 k-points) on 16 vCPUs (AMD EPYC), summing to 2.9 min.", "r²SCAN+SOC single point with band energies (24 atoms, 40 k-points, bands at 13 k-points): 2.2 min on 16 vCPUs (AMD EPYC).", "Together these used 4.1 vCPU-hours."]}}